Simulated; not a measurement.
{"formula": "GdOs2B2", "space_group": "Fddd", "property": "Mössbauer parameters", "of": {"nucleus": "189Os"}, "method": {"name": "r²SCAN", "program": "dft", "known_error": "These runs use the DFT code's usual PAW data, as the ground state did."}, "notes": ["The parameters are for atoms at rest. Velocities are for the γ ray of 36.2 keV. The coupling is eQVzz, for the ground level's tabulated quadrupole moment Q of +860 mb (Stone, IAEA, INDC(NDS)-0833, 2021).", "The hyperfine field rests on the calculated magnetic order, leaves out its orbital and dipolar parts, which can be as large, and isn't given as a value. It has hardly been tested at this nucleus, and may be several times off.", "The isomer shift is against a source of ¹⁸⁹Ir, from the density at the nucleus by a straight line that is fitted to the measured shifts of 5 sites. So few sites, none of them in an alloy, make the known error itself unsure, and three of them are complex ions, which we calculated in salts of our own choice. We haven't compared this nucleus's calculated couplings with measured ones.", "Spin–orbit coupling is left out, which can move the gradients at and beside Gd and Os. In our tests it moved some heavy elements' by next to nothing, and Bi's in Bi₂Se₃ by over half.", "The gradients are those of the magnetic state, whose order, uneven filling of the orbitals or slight distortion can give a site a gradient or an asymmetry that the structure's symmetry forbids.", "The remaining notes are on the crystal's structure and ground state.", "r²SCAN can choose the wrong magnetic order in a metal."], "caution": "The crystal's structure or ground state is in some doubt; see the notes after the results.", "values": {"sites": {"Os": {"isomer_shift_mm_per_s": -0.91, "quadrupole_coupling_mm_per_s": 22.87, "Vzz_1e21_V_per_m2": 32.1, "asymmetry": 0.65, "Vzz_axis": "at 62° to its shortest bond (to B)", "contact_hyperfine_field_T": null}}}, "structure": {"origin_choice": 2, "cell": {"a": 6.674, "b": 8.958, "c": 9.835}, "sites": [["Gd", "8a", 0.125, 0.125, 0.125], ["Os", "16g", 0.125, 0.125, 0.4867], ["B", "16f", 0.125, 0.4359, 0.125]], "relaxed_in": "r²SCAN", "starting_structure": "a calculated one from the Materials Project"}, "ground_state": {"method": "r²SCAN", "program": "dft", "energy_above_hull_meV_per_atom": 0, "magnetic_order": "ferromagnetic", "kind_of_order_is_decided_in_this_method": false}, "notes_on_the_results": {"notes": ["At Os the calculation gives a contact hyperfine field of −17.5 T, counted as positive along the crystal's net spin moment.", "By Löwdin's projections in the DFT code, Os's d orbitals hold 6.93 electrons, and dxy + dx²−y² − (dxz + dyz)/2 − dz² is −0.20, with z along the axis of Vzz. These counts move charge from anions to cations, so they compare only between sites with like neighbours, and to about 0.03 electron. A positive imbalance makes Vzz more positive, but uneven p orbitals, which aren't counted, often outweigh it.", "The remaining notes are on the crystal's structure and ground state.", "The magnetic order is undecided, since the lowest states are too close to rank with confidence."]}, "run_times": {"this_property": ["r²SCAN single point with electric field gradients (10 atoms, 2,835 k-points, spin-polarised): 87 s on 16 vCPUs (Intel Xeon).", "r²SCAN single point with electric field gradients on a coarser k-mesh as a check (10 atoms, 1,372 k-points, spin-polarised): 57 s on 16 vCPUs (Intel Xeon).", "r²SCAN single point (10 atoms, 576 k-points, spin-polarised): 35 s on 16 vCPUs (AMD EPYC).", "Together these used 48 vCPU-minutes."]}}